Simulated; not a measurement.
{"material": "amorphous Y₀.₉Ga₀.₁O₁.₅ on 4H-SiC", "family": "amorphous insulators on GaN and silicon carbide", "design": {"channel": "4H-SiC", "host": "Y", "guest": "Ga", "share": 0.1, "nitrogen": 0}, "what": "one cell of amorphous Y₀.₉Ga₀.₁O₁.₅", "formula": "Ga4Y36O60", "method": "Quenched from the melt with the learned potential PET-MAD, which also gave the vibrations, and relaxed with its cell in r²SCAN (our DFT code). The gap with vibrations is from one snapshot, so its difference from the gap at rest is noisy. A gap is at Γ. It passes over one filled level for every 20 anions, and up to as many empty ones that are spread over fewer than ten atoms. The optical permittivity is from r²SCAN in VASP.", "check_against_measurements": {"summary": "Barriers for holes were compared with 18 photoemission values from three groups, mostly of simple oxides on GaN. A change of insulator within one group's values was 0.63 eV off, against 1.03 eV for predicting no change, but among the metal oxides alone it was hardly better than predicting no change. Barriers for electrons failed the same check (1.6 eV off, no better than no change), and oxynitrides, the interface's own dipole and the other properties are unchecked.", "properties": {"barrier for holes": {"bar": "missed, with an error in a change of 0.63 eV, where 0.5 was allowed and predicting no change gives 1.03", "least_change_taken_as_resolved": "0.65 eV"}}, "failed": {"barrier for electrons": "an error in a change of 1.63 eV, against a bar of 0.50 and 1.60 for predicting no change"}}, "known_limit": "Against 12 measured cases on GaN and SiC, ten of this method's conduction edges were within about 0.8 eV, as often high as low. MgO's was about 3 eV too low, and that of an oxide of Al and Ti 1.5 eV too high. So a change in the barrier for electrons between insulators was no better than predicting none.", "caveats": ["By our own rule, a cell is partly crystallised if its cations' strongest Bragg peak is over half a perfect crystal's. Glassy ones have 0.15 to 0.4 of it, and some lie between.", "The hybrid's gaps of these glasses can miss those of real films by about 2 eV either way. Silica's is 9.9 eV against a measured 8.9 (Afanas'ev and Stesmans, 2000), and MgO's barriers on GaN are 2.3 eV for holes and 0.1 for electrons, against a measured 1.2 and 2.8 (Supardan and colleagues, 2019)."], "quench_ps": 13.8, "partly_crystallised": false, "density_g_cm3": 5.083, "optical_permittivity_zz": 3.83, "gap_ev": {"r2scan": 4.208, "hse06": 5.186, "dielectric_dependent_pbe0": 6.021, "dielectric_dependent_pbe0_with_vibrations": 5.964}, "cations": {"Ga": {"anions_around": 4.0, "median_bond_angstrom": 1.859}, "Y": {"anions_around": 6.167, "median_bond_angstrom": 2.286}}, "largest_force_left_ev_angstrom": 0.041, "structure_from_learned_potential": {"lattice_angstrom": [[11.338, 0.0, 0.0], [0.0, 11.338, 0.0], [0.0, 0.0, 11.338]], "sites_fractional": [["O", 0.7234, 0.4182, 0.9109], ["Y", 0.4135, 0.2665, 0.5285], ["Y", 0.3167, 0.2368, 0.8276], ["O", 0.5312, 0.0822, 0.1845], ["Y", 0.2654, 0.9549, 0.6006], ["O", 0.0483, 0.0803, 0.5171], ["Y", 0.0961, 0.7216, 0.7386], ["Y", 0.645, 0.1848, 0.3008], ["O", 0.3103, 0.1097, 0.4735], ["Y", 0.6155, 0.5786, 0.8894], ["Y", 0.8767, 0.0663, 0.1172], ["O", 0.4444, 0.9442, 0.6685], ["O", 0.5856, 0.6091, 0.0751], ["O", 0.1701, 0.3593, 0.886], ["O", 0.7533, 0.5077, 0.224], ["Y", 0.6024, 0.0146, 0.0055], ["O", 0.8341, 0.5053, 0.6927], ["O", 0.9507, 0.657, 0.2132], ["Y", 0.0151, 0.7169, 0.3951], ["O", 0.2326, 0.8591, 0.7822], ["O", 0.3884, 0.6218, 0.5789], ["Y", 0.743, 0.673, 0.6049], ["O", 0.3204, 0.3798, 0.3888], ["O", 0.4474, 0.629, 0.3211], ["O", 0.8685, 0.326, 0.468], ["O", 0.5995, 0.781, 0.5146], ["O", 0.1148, 0.8412, 0.2718], ["O", 0.1035, 0.3747, 0.2517], ["O", 0.3366, 0.3965, 0.6546], ["Y", 0.7013, 0.896, 0.3933], ["Y", 0.749, 0.3553, 0.0889], ["Y", 0.5878, 0.2885, 0.8384], ["O", 0.8027, 0.6571, 0.9528], ["O", 0.0824, 0.8995, 0.0295], ["O", 0.9022, 0.7572, 0.7126], ["O", 0.2065, 0.6388, 0.3703], ["Y", 0.18, 0.0024, 0.1606], ["O", 0.7854, 0.0357, 0.2877], ["Y", 0.708, 0.3785, 0.5814], ["Y", 0.414, 0.2327, 0.1035], ["O", 0.1054, 0.8221, 0.5597], ["O", 0.1175, 0.55, 0.6713], ["O", 0.5707, 0.0549, 0.4371], ["Y", 0.8993, 0.143, 0.4041], ["Ga", 0.4335, 0.518, 0.7005], ["O", 0.0062, 0.5334, 0.4452], ["Y", 0.2786, 0.5074, 0.9409], ["Y", 0.4669, 0.7423, 0.1392], ["Y", 0.4421, 0.8125, 0.8015], ["O", 0.2706, 0.6381, 0.1032], ["Y", 0.5881, 0.4863, 0.3212], ["Y", 0.0977, 0.29, 0.0496], ["O", 0.4294, 0.3864, 0.898], ["Y", 0.8474, 0.1455, 0.8258], ["O", 0.938, 0.4089, 0.0477], ["O", 0.5693, 0.3304, 0.1866], ["Y", 0.0892, 0.7197, 0.0898], ["Y", 0.7605, 0.6906, 0.1419], ["O", 0.4751, 0.1987, 0.6952], ["O", 0.6299, 0.7995, 0.2379], ["O", 0.6414, 0.7346, 0.7728], ["O", 0.0778, 0.6279, 0.9182], ["Y", 0.4156, 0.013, 0.3348], ["Y", 0.1177, 0.0127, 0.8792], ["O", 0.7118, 0.2224, 0.7047], ["O", 0.7916, 0.0282, 0.5347], ["Ga", 0.0891, 0.1897, 0.633], ["O", 0.0435, 0.1144, 0.2468], ["Y", 0.6065, 0.0541, 0.6437], ["Y", 0.9119, 0.5134, 0.8876], ["Y", 0.1785, 0.2256, 0.3616], ["Ga", 0.4633, 0.7139, 0.4667], ["Y", 0.9817, 0.424, 0.604], ["Y", 0.7957, 0.8375, 0.8581], ["O", 0.8502, 0.7897, 0.4692], ["O", 0.9463, 0.9812, 0.785], ["O", 0.285, 0.3812, 0.0956], ["O", 0.6881, 0.9977, 0.8158], ["Y", 0.2656, 0.4958, 0.2436], ["O", 0.232, 0.1292, 0.9955], ["O", 0.4815, 0.1557, 0.9407], ["Y", 0.9388, 0.9219, 0.5979], ["O", 0.9874, 0.1409, 0.9738], ["O", 0.3368, 0.8776, 0.2117], ["O", 0.355, 0.845, 0.4458], ["O", 0.5837, 0.4635, 0.7145], ["Ga", 0.2585, 0.7861, 0.3268], ["O", 0.4932, 0.8546, 0.9788], ["O", 0.7395, 0.1705, 0.002], ["O", 0.784, 0.9095, 0.0418], ["O", 0.6825, 0.5404, 0.4776], ["Y", 0.9245, 0.4419, 0.2955], ["O", 0.2005, 0.111, 0.7213], ["O", 0.5816, 0.3155, 0.4407], ["Y", 0.2303, 0.5065, 0.5251], ["O", 0.4086, 0.6181, 0.8303], ["O", 0.8275, 0.2562, 0.2395], ["O", 0.1383, 0.3136, 0.5365], ["O", 0.9704, 0.2569, 0.7181], ["O", 0.3, 0.1398, 0.237]]}, "structure_after_r2scan": {"lattice_angstrom": [[11.41, 0.001, 0.028], [0.001, 11.192, -0.012], [0.028, -0.012, 11.356]], "sites_fractional": [["O", 0.7252, 0.4158, 0.9087], ["Y", 0.4141, 0.2659, 0.5291], ["Y", 0.318, 0.2356, 0.8278], ["O", 0.5311, 0.0817, 0.1846], ["Y", 0.2652, 0.9532, 0.6015], ["O", 0.0468, 0.0831, 0.516], ["Y", 0.0939, 0.7236, 0.741], ["Y", 0.6455, 0.1848, 0.2994], ["O", 0.3098, 0.1092, 0.4739], ["Y", 0.6169, 0.5781, 0.8886], ["Y", 0.8783, 0.0673, 0.1165], ["O", 0.4439, 0.9434, 0.6677], ["O", 0.5874, 0.606, 0.075], ["O", 0.1723, 0.3589, 0.8877], ["O", 0.7532, 0.509, 0.2238], ["Y", 0.605, 0.0129, 0.008], ["O", 0.8311, 0.5051, 0.6908], ["O", 0.9492, 0.6583, 0.2144], ["Y", 0.0158, 0.7193, 0.3952], ["O", 0.2329, 0.8598, 0.7829], ["O", 0.3886, 0.6215, 0.58], ["Y", 0.7428, 0.6733, 0.6042], ["O", 0.3194, 0.3789, 0.392], ["O", 0.4466, 0.6305, 0.3218], ["O", 0.8662, 0.3263, 0.4665], ["O", 0.5985, 0.7825, 0.5149], ["O", 0.1182, 0.84, 0.2709], ["O", 0.1045, 0.3758, 0.2513], ["O", 0.3358, 0.3955, 0.657], ["Y", 0.7016, 0.8958, 0.3931], ["Y", 0.7483, 0.3577, 0.0886], ["Y", 0.5879, 0.2858, 0.8385], ["O", 0.8023, 0.6553, 0.9514], ["O", 0.081, 0.8998, 0.0304], ["O", 0.9013, 0.7569, 0.7122], ["O", 0.2051, 0.6367, 0.3722], ["Y", 0.1815, 0.0019, 0.1603], ["O", 0.7869, 0.0343, 0.2865], ["Y", 0.7069, 0.3774, 0.5804], ["Y", 0.4148, 0.2321, 0.1031], ["O", 0.1043, 0.8233, 0.5621], ["O", 0.1134, 0.5504, 0.6724], ["O", 0.571, 0.055, 0.4358], ["Y", 0.8988, 0.1434, 0.4029], ["Ga", 0.434, 0.5172, 0.7016], ["O", 0.0031, 0.5353, 0.4439], ["Y", 0.2793, 0.5082, 0.9423], ["Y", 0.4685, 0.7413, 0.1383], ["Y", 0.4421, 0.8135, 0.8025], ["O", 0.2696, 0.6387, 0.1046], ["Y", 0.5887, 0.4879, 0.3204], ["Y", 0.0993, 0.2908, 0.0517], ["O", 0.4297, 0.385, 0.8986], ["Y", 0.8473, 0.1469, 0.8258], ["O", 0.9377, 0.4098, 0.0481], ["O", 0.5696, 0.3313, 0.1859], ["Y", 0.0876, 0.7183, 0.0906], ["Y", 0.7609, 0.6924, 0.1401], ["O", 0.4763, 0.1981, 0.6955], ["O", 0.6288, 0.8007, 0.2365], ["O", 0.6421, 0.7353, 0.7722], ["O", 0.0765, 0.6277, 0.9188], ["Y", 0.416, 0.0127, 0.3349], ["Y", 0.1164, 0.0141, 0.8801], ["O", 0.7118, 0.2211, 0.7038], ["O", 0.7905, 0.029, 0.5342], ["Ga", 0.0886, 0.1914, 0.634], ["O", 0.0444, 0.115, 0.2455], ["Y", 0.6073, 0.0519, 0.6429], ["Y", 0.9125, 0.5108, 0.8855], ["Y", 0.1778, 0.2243, 0.3638], ["Ga", 0.4625, 0.7151, 0.4684], ["Y", 0.9786, 0.4262, 0.6005], ["Y", 0.7953, 0.8365, 0.8575], ["O", 0.8504, 0.791, 0.4694], ["O", 0.9475, 0.9816, 0.7846], ["O", 0.2859, 0.3809, 0.0957], ["O", 0.6891, 0.9983, 0.8163], ["Y", 0.267, 0.4941, 0.2457], ["O", 0.2324, 0.1283, 0.9955], ["O", 0.4828, 0.1524, 0.9411], ["Y", 0.9381, 0.9232, 0.5978], ["O", 0.988, 0.143, 0.9724], ["O", 0.3389, 0.877, 0.2108], ["O", 0.3536, 0.8443, 0.4448], ["O", 0.5831, 0.4628, 0.7148], ["Ga", 0.261, 0.7823, 0.324], ["O", 0.4964, 0.8522, 0.9793], ["O", 0.7406, 0.1696, 0.0041], ["O", 0.7854, 0.9076, 0.042], ["O", 0.6822, 0.5412, 0.4765], ["Y", 0.9245, 0.4441, 0.2921], ["O", 0.1994, 0.1121, 0.7207], ["O", 0.581, 0.3162, 0.4395], ["Y", 0.2299, 0.5069, 0.5289], ["O", 0.4093, 0.6183, 0.8311], ["O", 0.8275, 0.2566, 0.2376], ["O", 0.1366, 0.3163, 0.537], ["O", 0.969, 0.2589, 0.7181], ["O", 0.3001, 0.1399, 0.2376]]}, "run_times": ["r²SCAN and HSE06 on the channel's crystal in our DFT code (8 atoms): 8 s on 16 vCPUs (Intel Xeon).", "melt, quench and vibrations of the glass with PET-MAD, 6 runs (100 atoms): 735 to 2,559 s each on 4 vCPUs (AMD EPYC, Intel Xeon).", "r²SCAN relaxation of the glass in our DFT code, 6 runs (100 atoms): 115 to 402 s each on 16 vCPUs (AMD EPYC, Intel Xeon).", "levels of the glass in our DFT code, once with HSE06 and twice with dielectric-dependent PBE0, 6 runs (100 atoms): 218 to 368 s each on 16 vCPUs (AMD EPYC).", "melt and quench of the insulator on the channel with PET-MAD, 10 runs (275 atoms): 762 to 2,189 s each on 16 vCPUs (AMD EPYC, Intel Xeon).", "r²SCAN relaxation of the stack in our DFT code, 10 runs (371 atoms): 197 to 675 s each on 16 vCPUs (AMD EPYC, Intel Xeon)."]}